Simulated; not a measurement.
{"material": "amorphous Ge₀.₇Si₀.₃O₁.₇₁N₀.₁₉ on 4H-SiC", "family": "amorphous insulators on GaN and silicon carbide", "design": {"channel": "4H-SiC", "host": "Ge", "guest": "Si", "share": 0.3, "nitrogen": 0.1}, "what": "one periodic stack of amorphous Ge₀.₇Si₀.₃O₁.₇₁N₀.₁₉ and 4H-SiC(0001), with two interfaces", "formula": "C120Ge26H24N8O74Si131", "method": "Quenched from the melt with the learned potential PET-MAD, and partly relaxed in r²SCAN with the channel's inner planes held. The barriers use this stack's line-up, HSE06 edges for the channel, and dielectric-dependent PBE0 edges for the vibrating glass. The channel is two mirrored halves, whose backs are capped with hydrogen and face each other across a gap.", "check_against_measurements": {"summary": "Barriers for holes were compared with 18 photoemission values from three groups, mostly of simple oxides on GaN. A change of insulator within one group's values was 0.63 eV off, against 1.03 eV for predicting no change, but among the metal oxides alone it was hardly better than predicting no change. Barriers for electrons failed the same check (1.6 eV off, no better than no change), and oxynitrides, the interface's own dipole and the other properties are unchecked.", "properties": {"barrier for holes": {"bar": "missed, with an error in a change of 0.63 eV, where 0.5 was allowed and predicting no change gives 1.03", "least_change_taken_as_resolved": "0.65 eV"}}, "failed": {"barrier for electrons": "an error in a change of 1.63 eV, against a bar of 0.50 and 1.60 for predicting no change"}}, "known_limit": "Against 12 measured cases on GaN and SiC, ten of this method's conduction edges were within about 0.8 eV, as often high as low. MgO's was about 3 eV too low, and that of an oxide of Al and Ti 1.5 eV too high. So a change in the barrier for electrons between insulators was no better than predicting none.", "caveats": ["By our own rule, a cell is partly crystallised if its cations' strongest Bragg peak is over half a perfect crystal's. Glassy ones have 0.15 to 0.4 of it, and some lie between.", "The hybrid's gaps of these glasses can miss those of real films by about 2 eV either way. Silica's is 9.9 eV against a measured 8.9 (Afanas'ev and Stesmans, 2000), and MgO's barriers on GaN are 2.3 eV for holes and 0.1 for electrons, against a measured 1.2 and 2.8 (Supardan and colleagues, 2019)."], "quench_ps": 13.8, "partly_crystallised": false, "strongest_bragg_peak_of_the_cations": 0.282, "barriers_ev": {"electrons": 0.664, "holes": 2.497}, "r2scan_gap_at_one_k_point_ev": 1.301, "largest_force_left_ev_angstrom": 0.026, "structure_from_learned_potential": {"lattice_angstrom": [[9.228, 5.328, 0.0], [-9.228, 5.328, 0.0], [0.0, 0.0, 46.595]], "sites_fractional": [["Si", 0.0039, 0.4968, 0.5893], ["Si", 0.1647, 0.8339, 0.5898], ["Si", 0.0018, 0.006, 0.5882], ["Si", 0.1732, 0.3386, 0.5854], ["Si", 0.3351, 0.6711, 0.5877], ["Si", 0.3292, 0.1704, 0.5902], ["Si", 0.5051, 0.5018, 0.5883], ["Si", 0.6674, 0.8317, 0.5868], ["Si", 0.51, 0.006, 0.5904], ["Si", 0.6685, 0.3332, 0.5872], ["Si", 0.8358, 0.6663, 0.588], ["Si", 0.838, 0.1711, 0.587], ["C", 0.166, 0.6676, 0.5752], ["C", 0.3372, 0.0028, 0.5778], ["C", 0.1677, 0.169, 0.5735], ["C", 0.3408, 0.5064, 0.5742], ["C", 0.5023, 0.8378, 0.5749], ["C", 0.5001, 0.3329, 0.575], ["C", 0.6698, 0.6665, 0.5739], ["C", 0.8334, 0.0016, 0.5745], ["C", 0.6698, 0.1686, 0.5744], ["C", 0.8376, 0.4998, 0.5749], ["C", 0.0004, 0.8361, 0.5753], ["C", 0.0036, 0.3346, 0.5736], ["Si", 0.166, 0.6667, 0.5346], ["Si", 0.3343, 0.0006, 0.5355], ["Si", 0.167, 0.1667, 0.5338], ["Si", 0.3353, 0.5014, 0.5339], ["Si", 0.5001, 0.8345, 0.5343], ["Si", 0.4994, 0.3329, 0.5344], ["Si", 0.6671, 0.6663, 0.5339], ["Si", 0.8336, 0.0003, 0.5341], ["Si", 0.6666, 0.1666, 0.534], ["Si", 0.8345, 0.5001, 0.5343], ["Si", 1.0, 0.8337, 0.5346], ["Si", 0.0003, 0.3336, 0.5336], ["C", 0.1667, 0.5, 0.5207], ["C", 0.3333, 0.8333, 0.5207], ["C", 0.1667, 1.0, 0.5207], ["C", 0.3333, 0.3333, 0.5207], ["C", 0.5, 0.6667, 0.5207], ["C", 0.5, 0.1667, 0.5207], ["C", 0.6667, 0.5, 0.5207], ["C", 0.8333, 0.8333, 0.5207], ["C", 0.6667, 1.0, 0.5207], ["C", 0.8333, 0.3333, 0.5207], ["C", 0.0, 0.6667, 0.5207], ["C", 0.0, 0.1667, 0.5207], ["Si", 0.1667, 0.5, 0.4801], ["Si", 0.3333, 0.8333, 0.4801], ["Si", 0.1667, 1.0, 0.4801], ["Si", 0.3333, 0.3333, 0.4801], ["Si", 0.5, 0.6667, 0.4801], ["Si", 0.5, 0.1667, 0.4801], ["Si", 0.6667, 0.5, 0.4801], ["Si", 0.8333, 0.8333, 0.4801], ["Si", 0.6667, 1.0, 0.4801], ["Si", 0.8333, 0.3333, 0.4801], ["Si", 0.0, 0.6667, 0.4801], ["Si", 0.0, 0.1667, 0.4801], ["C", 0.1667, 0.6667, 0.4665], ["C", 0.3333, 0.0, 0.4665], ["C", 0.1667, 0.1667, 0.4665], ["C", 0.3333, 0.5, 0.4665], ["C", 0.5, 0.8333, 0.4665], ["C", 0.5, 0.3333, 0.4665], ["C", 0.6667, 0.6667, 0.4665], ["C", 0.8333, 0.0, 0.4665], ["C", 0.6667, 0.1667, 0.4665], ["C", 0.8333, 0.5, 0.4665], ["C", 0.0, 0.8333, 0.4665], ["C", 0.0, 0.3333, 0.4665], ["Si", 0.1667, 0.6667, 0.426], ["Si", 0.3333, 0.0, 0.426], ["Si", 0.1667, 0.1667, 0.426], ["Si", 0.3333, 0.5, 0.426], ["Si", 0.5, 0.8333, 0.426], ["Si", 0.5, 0.3333, 0.426], ["Si", 0.6667, 0.6667, 0.426], ["Si", 0.8333, 0.0, 0.426], ["Si", 0.6667, 0.1667, 0.426], ["Si", 0.8333, 0.5, 0.426], ["Si", 0.0, 0.8333, 0.426], ["Si", 0.0, 0.3333, 0.426], ["C", 1.0, 0.5, 0.4126], ["C", 0.1667, 0.8333, 0.4126], ["C", 0.0, 0.0, 0.4126], ["C", 0.1667, 0.3333, 0.4126], ["C", 0.3333, 0.6667, 0.4126], ["C", 0.3333, 0.1667, 0.4126], ["C", 0.5, 0.5, 0.4126], ["C", 0.6667, 0.8333, 0.4126], ["C", 0.5, 1.0, 0.4126], ["C", 0.6667, 0.3333, 0.4126], ["C", 0.8333, 0.6667, 0.4126], ["C", 0.8333, 0.1667, 0.4126], ["Si", 1.0, 0.5, 0.372], ["Si", 0.1667, 0.8333, 0.372], ["Si", 0.0, 0.0, 0.372], ["Si", 0.1667, 0.3333, 0.372], ["Si", 0.3333, 0.6667, 0.372], ["Si", 0.3333, 0.1667, 0.372], ["Si", 0.5, 0.5, 0.372], ["Si", 0.6667, 0.8333, 0.372], ["Si", 0.5, 1.0, 0.372], ["Si", 0.6667, 0.3333, 0.372], ["Si", 0.8333, 0.6667, 0.372], ["Si", 0.8333, 0.1667, 0.372], ["C", 0.1667, 0.6667, 0.3585], ["C", 0.3333, 0.0, 0.3585], ["C", 0.1667, 0.1667, 0.3585], ["C", 0.3333, 0.5, 0.3585], ["C", 0.5, 0.8333, 0.3585], ["C", 0.5, 0.3333, 0.3585], ["C", 0.6667, 0.6667, 0.3585], ["C", 0.8333, 0.0, 0.3585], ["C", 0.6667, 0.1667, 0.3585], ["C", 0.8333, 0.5, 0.3585], ["C", 0.0, 0.8333, 0.3585], ["C", 0.0, 0.3333, 0.3585], ["H", 0.1667, 0.6667, 0.3355], ["H", 0.3333, 0.0, 0.3355], ["H", 0.1667, 0.1667, 0.3355], ["H", 0.3333, 0.5, 0.3355], ["H", 0.5, 0.8333, 0.3355], ["H", 0.5, 0.3333, 0.3355], ["H", 0.6667, 0.6667, 0.3355], ["H", 0.8333, 0.0, 0.3355], ["H", 0.6667, 0.1667, 0.3355], ["H", 0.8333, 0.5, 0.3355], ["H", 0.0, 0.8333, 0.3355], ["H", 0.0, 0.3333, 0.3355], ["Si", 0.0016, 0.5021, 0.0014], ["Si", 0.1608, 0.8298, 0.0015], ["Si", 0.0053, 0.0046, 0.9991], ["Si", 0.1659, 0.3374, 0.0005], ["Si", 0.3366, 0.6704, 0.0014], ["Si", 0.3345, 0.1726, 0.998], ["Si", 0.4979, 0.5026, 0.0019], ["Si", 0.6655, 0.8358, 0.0012], ["Si", 0.4998, 0.9977, 0.9992], ["Si", 0.6652, 0.3339, 0.0004], ["Si", 0.8261, 0.6693, 0.9998], ["Si", 0.8394, 0.1747, 0.9982], ["C", 0.1679, 0.6677, 0.0143], ["C", 0.3325, 0.0025, 0.0114], ["C", 0.1693, 0.1708, 0.0128], ["C", 0.3315, 0.5016, 0.0141], ["C", 0.5006, 0.8364, 0.0153], ["C", 0.4989, 0.3339, 0.0138], ["C", 0.6637, 0.669, 0.0147], ["C", 0.8368, 0.0048, 0.0116], ["C", 0.668, 0.167, 0.0119], ["C", 0.8329, 0.5033, 0.0126], ["C", 0.996, 0.8346, 0.0136], ["C", 0.0002, 0.3354, 0.0147], ["Si", 0.167, 0.6667, 0.0545], ["Si", 0.3336, 0.001, 0.0534], ["Si", 0.1675, 0.1674, 0.0537], ["Si", 0.3328, 0.5002, 0.0544], ["Si", 0.5001, 0.8339, 0.0547], ["Si", 0.4992, 0.3327, 0.0542], ["Si", 0.6663, 0.6671, 0.0546], ["Si", 0.8343, 0.0014, 0.0534], ["Si", 0.6672, 0.1664, 0.0534], ["Si", 0.8331, 0.5007, 0.0538], ["Si", 0.9987, 0.8335, 0.0541], ["Si", 0.9998, 0.3332, 0.0545], ["C", 0.1667, 0.5, 0.0674], ["C", 0.3333, 0.8333, 0.0674], ["C", 0.1667, 1.0, 0.0674], ["C", 0.3333, 0.3333, 0.0674], ["C", 0.5, 0.6667, 0.0674], ["C", 0.5, 0.1667, 0.0674], ["C", 0.6667, 0.5, 0.0674], ["C", 0.8333, 0.8333, 0.0674], ["C", 0.6667, 1.0, 0.0674], ["C", 0.8333, 0.3333, 0.0674], ["C", 0.0, 0.6667, 0.0674], ["C", 0.0, 0.1667, 0.0674], ["Si", 0.1667, 0.5, 0.1081], ["Si", 0.3333, 0.8333, 0.1081], ["Si", 0.1667, 1.0, 0.1081], ["Si", 0.3333, 0.3333, 0.1081], ["Si", 0.5, 0.6667, 0.1081], ["Si", 0.5, 0.1667, 0.1081], ["Si", 0.6667, 0.5, 0.1081], ["Si", 0.8333, 0.8333, 0.1081], ["Si", 0.6667, 1.0, 0.1081], ["Si", 0.8333, 0.3333, 0.1081], ["Si", 0.0, 0.6667, 0.1081], ["Si", 0.0, 0.1667, 0.1081], ["C", 0.1667, 0.6667, 0.1216], ["C", 0.3333, 0.0, 0.1216], ["C", 0.1667, 0.1667, 0.1216], ["C", 0.3333, 0.5, 0.1216], ["C", 0.5, 0.8333, 0.1216], ["C", 0.5, 0.3333, 0.1216], ["C", 0.6667, 0.6667, 0.1216], ["C", 0.8333, 0.0, 0.1216], ["C", 0.6667, 0.1667, 0.1216], ["C", 0.8333, 0.5, 0.1216], ["C", 0.0, 0.8333, 0.1216], ["C", 0.0, 0.3333, 0.1216], ["Si", 0.1667, 0.6667, 0.1621], ["Si", 0.3333, 0.0, 0.1621], ["Si", 0.1667, 0.1667, 0.1621], ["Si", 0.3333, 0.5, 0.1621], ["Si", 0.5, 0.8333, 0.1621], ["Si", 0.5, 0.3333, 0.1621], ["Si", 0.6667, 0.6667, 0.1621], ["Si", 0.8333, 0.0, 0.1621], ["Si", 0.6667, 0.1667, 0.1621], ["Si", 0.8333, 0.5, 0.1621], ["Si", 0.0, 0.8333, 0.1621], ["Si", 0.0, 0.3333, 0.1621], ["C", 1.0, 0.5, 0.1755], ["C", 0.1667, 0.8333, 0.1755], ["C", 0.0, 0.0, 0.1755], ["C", 0.1667, 0.3333, 0.1755], ["C", 0.3333, 0.6667, 0.1755], ["C", 0.3333, 0.1667, 0.1755], ["C", 0.5, 0.5, 0.1755], ["C", 0.6667, 0.8333, 0.1755], ["C", 0.5, 1.0, 0.1755], ["C", 0.6667, 0.3333, 0.1755], ["C", 0.8333, 0.6667, 0.1755], ["C", 0.8333, 0.1667, 0.1755], ["Si", 1.0, 0.5, 0.2161], ["Si", 0.1667, 0.8333, 0.2161], ["Si", 0.0, 0.0, 0.2161], ["Si", 0.1667, 0.3333, 0.2161], ["Si", 0.3333, 0.6667, 0.2161], ["Si", 0.3333, 0.1667, 0.2161], ["Si", 0.5, 0.5, 0.2161], ["Si", 0.6667, 0.8333, 0.2161], ["Si", 0.5, 1.0, 0.2161], ["Si", 0.6667, 0.3333, 0.2161], ["Si", 0.8333, 0.6667, 0.2161], ["Si", 0.8333, 0.1667, 0.2161], ["C", 0.1667, 0.6667, 0.2297], ["C", 0.3333, 0.0, 0.2297], ["C", 0.1667, 0.1667, 0.2297], ["C", 0.3333, 0.5, 0.2297], ["C", 0.5, 0.8333, 0.2297], ["C", 0.5, 0.3333, 0.2297], ["C", 0.6667, 0.6667, 0.2297], ["C", 0.8333, 0.0, 0.2297], ["C", 0.6667, 0.1667, 0.2297], ["C", 0.8333, 0.5, 0.2297], ["C", 0.0, 0.8333, 0.2297], ["C", 0.0, 0.3333, 0.2297], ["H", 0.1667, 0.6667, 0.2526], ["H", 0.3333, 0.0, 0.2526], ["H", 0.1667, 0.1667, 0.2526], ["H", 0.3333, 0.5, 0.2526], ["H", 0.5, 0.8333, 0.2526], ["H", 0.5, 0.3333, 0.2526], ["H", 0.6667, 0.6667, 0.2526], ["H", 0.8333, 0.0, 0.2526], ["H", 0.6667, 0.1667, 0.2526], ["H", 0.8333, 0.5, 0.2526], ["H", 0.0, 0.8333, 0.2526], ["H", 0.0, 0.3333, 0.2526], ["O", 0.2795, 0.1918, 0.8], ["O", 0.3169, 0.8587, 0.6679], ["O", 0.5391, 0.645, 0.8048], ["Si", 0.6784, 0.26, 0.7646], ["Ge", 0.1444, 0.9935, 0.8824], ["Si", 0.4657, 0.7685, 0.8859], ["O", 0.7062, 0.8567, 0.7571], ["O", 0.4782, 0.4962, 0.7038], ["Ge", 0.548, 0.8469, 0.7435], ["O", 0.0106, 0.4771, 0.6244], ["O", 0.0342, 0.3101, 0.7699], ["O", 0.1452, 0.9222, 0.9215], ["Ge", 0.1428, 0.1347, 0.6479], ["Ge", 0.275, 0.8431, 0.7616], ["N", 0.7898, 0.3321, 0.7949], ["O", 0.3596, 0.6851, 0.9665], ["O", 0.4544, 0.454, 0.7607], ["Si", 0.9784, 0.6725, 0.8538], ["O", 0.6522, 0.9456, 0.8205], ["N", 0.3414, 0.1948, 0.9588], ["O", 0.931, 0.6507, 0.9248], ["O", 0.7527, 0.6065, 0.7815], ["O", 0.5244, 0.5011, 0.6236], ["N", 0.3333, 0.0921, 0.878], ["Ge", 0.0916, 0.3934, 0.6457], ["O", 0.6645, 0.4556, 0.6743], ["O", 0.0482, 0.3972, 0.917], ["Ge", 0.3144, 0.7018, 0.6584], ["Ge", 0.7133, 0.3626, 0.8291], ["Ge", 0.7977, 0.5658, 0.7484], ["O", 0.6697, 0.3351, 0.6227], ["O", 0.0027, 0.0236, 0.6227], ["O", 0.0913, 0.483, 0.8193], ["Si", 0.5023, 0.8253, 0.9525], ["O", 0.1502, 0.3415, 0.9651], ["O", 0.8698, 0.21, 0.963], ["Ge", 0.7487, 0.1166, 0.7107], ["Ge", 0.6424, 0.8088, 0.6576], ["Ge", 0.1685, 0.0896, 0.9386], ["N", 0.9658, 0.8273, 0.867], ["O", 0.6491, 0.3309, 0.9654], ["O", 0.8246, 0.6453, 0.6231], ["Ge", 0.0534, 0.7808, 0.7166], ["O", 0.3524, 0.7188, 0.8274], ["Ge", 0.7577, 0.0879, 0.8452], ["O", 0.5138, 0.8138, 0.9188], ["O", 0.7438, 0.2167, 0.6806], ["O", 0.7143, 0.7112, 0.6723], ["O", 0.7971, 0.672, 0.9656], ["O", 0.9823, 0.8904, 0.7281], ["N", 0.5479, 0.3631, 0.8165], ["O", 0.067, 0.2395, 0.6654], ["O", 0.8211, 0.0152, 0.8729], ["Si", 0.4313, 0.1907, 0.8032], ["O", 0.8465, 0.192, 0.6223], ["O", 0.1771, 0.5337, 0.6708], ["O", 0.466, 0.9077, 0.8712], ["Ge", 0.1431, 0.5655, 0.8989], ["O", 0.4728, 0.7204, 0.6727], ["O", 0.305, 0.1785, 0.6244], ["O", 0.5075, 0.1827, 0.773], ["O", 0.663, 0.8206, 0.6211], ["O", 0.7291, 0.1644, 0.7461], ["Si", 0.0165, 0.3571, 0.9508], ["O", 0.6473, 0.8339, 0.9664], ["Ge", 0.1657, 0.8822, 0.6603], ["Si", 0.6443, 0.5718, 0.6936], ["Si", 0.3994, 0.5071, 0.7327], ["Ge", 0.6742, 0.4902, 0.6378], ["O", 0.4157, 0.0558, 0.8216], ["O", 0.1333, 0.8055, 0.9676], ["O", 0.7406, 0.6391, 0.7218], ["O", 0.4258, 0.6683, 0.7374], ["O", 0.226, 0.4202, 0.7247], ["Si", 0.0946, 0.7615, 0.9348], ["Si", 0.7767, 0.6436, 0.9309], ["O", 0.4625, 0.9124, 0.7655], ["O", 0.9793, 0.6348, 0.7413], ["O", 0.9726, 0.0105, 0.7799], ["O", 0.3122, 0.6121, 0.8847], ["Ge", 0.9585, 0.3301, 0.8014], ["O", 0.7014, 0.3829, 0.7415], ["O", 0.8204, 0.5435, 0.8426], ["O", 0.0271, 0.7311, 0.681], ["O", 0.1887, 0.3538, 0.6201], ["O", 0.1936, 0.9299, 0.7786], ["O", 0.4982, 0.9695, 0.9643], ["O", 0.7695, 0.7708, 0.9133], ["O", 0.0262, 0.0142, 0.964], ["Ge", 0.8842, 0.9499, 0.7467], ["O", 0.2004, 0.7077, 0.9233], ["O", 0.4928, 0.4966, 0.967], ["O", 0.1433, 0.8205, 0.6241], ["O", 0.9217, 0.198, 0.8273], ["O", 0.1899, 0.1698, 0.7435], ["Ge", 0.0957, 0.2635, 0.74], ["O", 0.1161, 0.1219, 0.905], ["Si", 0.1917, 0.6565, 0.8143], ["Ge", 0.1581, 0.0697, 0.7753], ["Ge", 0.5353, 0.7631, 0.8294], ["O", 0.0257, 0.5853, 0.8764], ["O", 0.5456, 0.0223, 0.6261], ["Ge", 0.7864, 0.8338, 0.8772], ["O", 0.1985, 0.6798, 0.7799], ["O", 0.6032, 0.9408, 0.7112], ["O", 0.7464, 0.9927, 0.666], ["O", 0.0103, 0.4924, 0.9663], ["O", 0.9203, 0.1147, 0.7236], ["O", 0.2374, 0.8496, 0.7254], ["O", 0.6346, 0.4847, 0.9221], ["Ge", 0.4604, 0.0638, 0.8586], ["Ge", 0.706, 0.113, 0.6474], ["N", 0.6658, 0.1988, 0.8541], ["Ge", 0.5197, 0.3658, 0.9491], ["Ge", 0.5675, 0.5105, 0.7919], ["O", 0.108, 0.7333, 0.8299], ["N", 0.1655, 0.0339, 0.6754], ["O", 0.3344, 0.6742, 0.6221], ["N", 0.5869, 0.7354, 0.8661]]}, "structure_after_r2scan": {"lattice_angstrom": [[9.228, 5.328, 0.0], [-9.228, 5.328, 0.0], [0.0, 0.0, 46.595]], "sites_fractional": [["Si", 0.0021, 0.4946, 0.5891], ["Si", 0.1635, 0.8318, 0.5897], ["Si", 0.0002, 0.0038, 0.5878], ["Si", 0.1716, 0.3364, 0.5853], ["Si", 0.3333, 0.6691, 0.5874], ["Si", 0.3274, 0.1682, 0.59], ["Si", 0.503, 0.5001, 0.588], ["Si", 0.6663, 0.83, 0.5871], ["Si", 0.5077, 0.0037, 0.59], ["Si", 0.6669, 0.331, 0.5867], ["Si", 0.8344, 0.6648, 0.5879], ["Si", 0.836, 0.1684, 0.5869], ["C", 0.1647, 0.666, 0.5752], ["C", 0.3355, 0.0009, 0.5778], ["C", 0.1664, 0.1673, 0.5734], ["C", 0.3388, 0.5045, 0.5741], ["C", 0.5013, 0.8356, 0.5751], ["C", 0.4985, 0.331, 0.5749], ["C", 0.6685, 0.6656, 0.574], ["C", 0.8317, 0.9994, 0.5746], ["C", 0.6685, 0.1667, 0.5744], ["C", 0.8363, 0.4984, 0.5749], ["C", 0.9995, 0.8344, 0.5754], ["C", 0.0019, 0.3322, 0.5736], ["Si", 0.1656, 0.6664, 0.5345], ["Si", 0.334, 0.0002, 0.5355], ["Si", 0.1667, 0.1664, 0.5337], ["Si", 0.3351, 0.5012, 0.5339], ["Si", 0.5, 0.8341, 0.5344], ["Si", 0.499, 0.3325, 0.5344], ["Si", 0.6669, 0.6663, 0.5339], ["Si", 0.8331, 0.9999, 0.5341], ["Si", 0.6665, 0.1663, 0.5339], ["Si", 0.8345, 0.4999, 0.5343], ["Si", 0.9997, 0.8333, 0.5346], ["Si", 1.0, 0.3331, 0.5337], ["C", 0.1667, 0.5, 0.5207], ["C", 0.3333, 0.8333, 0.5207], ["C", 0.1667, 1.0, 0.5207], ["C", 0.3333, 0.3333, 0.5207], ["C", 0.5, 0.6667, 0.5207], ["C", 0.5, 0.1667, 0.5207], ["C", 0.6667, 0.5, 0.5207], ["C", 0.8333, 0.8333, 0.5207], ["C", 0.6667, 1.0, 0.5207], ["C", 0.8333, 0.3333, 0.5207], ["C", 0.0, 0.6667, 0.5207], ["C", 0.0, 0.1667, 0.5207], ["Si", 0.1667, 0.5, 0.4801], ["Si", 0.3333, 0.8333, 0.4801], ["Si", 0.1667, 1.0, 0.4801], ["Si", 0.3333, 0.3333, 0.4801], ["Si", 0.5, 0.6667, 0.4801], ["Si", 0.5, 0.1667, 0.4801], ["Si", 0.6667, 0.5, 0.4801], ["Si", 0.8333, 0.8333, 0.4801], ["Si", 0.6667, 1.0, 0.4801], ["Si", 0.8333, 0.3333, 0.4801], ["Si", 0.0, 0.6667, 0.4801], ["Si", 0.0, 0.1667, 0.4801], ["C", 0.1667, 0.6667, 0.4665], ["C", 0.3333, 0.0, 0.4665], ["C", 0.1667, 0.1667, 0.4665], ["C", 0.3333, 0.5, 0.4665], ["C", 0.5, 0.8333, 0.4665], ["C", 0.5, 0.3333, 0.4665], ["C", 0.6667, 0.6667, 0.4665], ["C", 0.8333, 0.0, 0.4665], ["C", 0.6667, 0.1667, 0.4665], ["C", 0.8333, 0.5, 0.4665], ["C", 0.0, 0.8333, 0.4665], ["C", 0.0, 0.3333, 0.4665], ["Si", 0.1667, 0.6667, 0.426], ["Si", 0.3333, 0.0, 0.426], ["Si", 0.1667, 0.1667, 0.426], ["Si", 0.3333, 0.5, 0.426], ["Si", 0.5, 0.8333, 0.426], ["Si", 0.5, 0.3333, 0.426], ["Si", 0.6667, 0.6667, 0.426], ["Si", 0.8333, 0.0, 0.426], ["Si", 0.6667, 0.1667, 0.426], ["Si", 0.8333, 0.5, 0.426], ["Si", 0.0, 0.8333, 0.426], ["Si", 0.0, 0.3333, 0.426], ["C", 1.0, 0.5, 0.4126], ["C", 0.1667, 0.8333, 0.4126], ["C", 0.0, 0.0, 0.4126], ["C", 0.1667, 0.3333, 0.4126], ["C", 0.3333, 0.6667, 0.4126], ["C", 0.3333, 0.1667, 0.4126], ["C", 0.5, 0.5, 0.4126], ["C", 0.6667, 0.8333, 0.4126], ["C", 0.5, 1.0, 0.4126], ["C", 0.6667, 0.3333, 0.4126], ["C", 0.8333, 0.6667, 0.4126], ["C", 0.8333, 0.1667, 0.4126], ["Si", 1.0, 0.5, 0.372], ["Si", 0.1667, 0.8333, 0.372], ["Si", 0.0, 0.0, 0.372], ["Si", 0.1667, 0.3333, 0.372], ["Si", 0.3333, 0.6667, 0.372], ["Si", 0.3333, 0.1667, 0.372], ["Si", 0.5, 0.5, 0.372], ["Si", 0.6667, 0.8333, 0.372], ["Si", 0.5, 1.0, 0.372], ["Si", 0.6667, 0.3333, 0.372], ["Si", 0.8333, 0.6667, 0.372], ["Si", 0.8333, 0.1667, 0.372], ["C", 0.1667, 0.6667, 0.3585], ["C", 0.3333, 0.0, 0.3585], ["C", 0.1667, 0.1667, 0.3585], ["C", 0.3333, 0.5, 0.3585], ["C", 0.5, 0.8333, 0.3585], ["C", 0.5, 0.3333, 0.3585], ["C", 0.6667, 0.6667, 0.3585], ["C", 0.8333, 0.0, 0.3585], ["C", 0.6667, 0.1667, 0.3585], ["C", 0.8333, 0.5, 0.3585], ["C", 0.0, 0.8333, 0.3585], ["C", 0.0, 0.3333, 0.3585], ["H", 0.1667, 0.6667, 0.3355], ["H", 0.3333, 0.0, 0.3355], ["H", 0.1667, 0.1667, 0.3355], ["H", 0.3333, 0.5, 0.3355], ["H", 0.5, 0.8333, 0.3355], ["H", 0.5, 0.3333, 0.3355], ["H", 0.6667, 0.6667, 0.3355], ["H", 0.8333, 0.0, 0.3355], ["H", 0.6667, 0.1667, 0.3355], ["H", 0.8333, 0.5, 0.3355], ["H", 0.0, 0.8333, 0.3355], ["H", 0.0, 0.3333, 0.3355], ["Si", 0.0004, 0.4995, 0.0014], ["Si", 0.1597, 0.8266, 0.0013], ["Si", 0.004, 0.0018, 0.9989], ["Si", 0.1651, 0.335, 0.0007], ["Si", 0.3354, 0.668, 0.0014], ["Si", 0.3326, 0.169, 0.9978], ["Si", 0.4968, 0.4999, 0.0016], ["Si", 0.6648, 0.8332, 0.0011], ["Si", 0.4989, 0.9953, 0.9991], ["Si", 0.6637, 0.3311, 0.0004], ["Si", 0.8253, 0.666, 0.9999], ["Si", 0.8375, 0.1714, 0.9986], ["C", 0.1669, 0.6654, 0.0143], ["C", 0.3312, 0.9994, 0.0112], ["C", 0.168, 0.1683, 0.0127], ["C", 0.331, 0.4996, 0.014], ["C", 0.4999, 0.8343, 0.0152], ["C", 0.4976, 0.3315, 0.0138], ["C", 0.663, 0.6667, 0.0145], ["C", 0.8358, 0.0021, 0.0116], ["C", 0.6665, 0.1647, 0.0121], ["C", 0.8319, 0.5005, 0.0127], ["C", 0.9955, 0.8323, 0.0134], ["C", 0.9991, 0.3332, 0.0148], ["Si", 0.1669, 0.6662, 0.0545], ["Si", 0.3333, 0.0004, 0.0533], ["Si", 0.1673, 0.1669, 0.0537], ["Si", 0.3327, 0.4999, 0.0544], ["Si", 0.5, 0.8336, 0.0547], ["Si", 0.4988, 0.3323, 0.0541], ["Si", 0.6659, 0.6667, 0.0544], ["Si", 0.8342, 0.0008, 0.0533], ["Si", 0.6669, 0.1658, 0.0534], ["Si", 0.833, 0.5002, 0.0538], ["Si", 0.9985, 0.8331, 0.0539], ["Si", 0.9996, 0.333, 0.0545], ["C", 0.1667, 0.5, 0.0674], ["C", 0.3333, 0.8333, 0.0674], ["C", 0.1667, 1.0, 0.0674], ["C", 0.3333, 0.3333, 0.0674], ["C", 0.5, 0.6667, 0.0674], ["C", 0.5, 0.1667, 0.0674], ["C", 0.6667, 0.5, 0.0674], ["C", 0.8333, 0.8333, 0.0674], ["C", 0.6667, 1.0, 0.0674], ["C", 0.8333, 0.3333, 0.0674], ["C", 0.0, 0.6667, 0.0674], ["C", 0.0, 0.1667, 0.0674], ["Si", 0.1667, 0.5, 0.1081], ["Si", 0.3333, 0.8333, 0.1081], ["Si", 0.1667, 1.0, 0.1081], ["Si", 0.3333, 0.3333, 0.1081], ["Si", 0.5, 0.6667, 0.1081], ["Si", 0.5, 0.1667, 0.1081], ["Si", 0.6667, 0.5, 0.1081], ["Si", 0.8333, 0.8333, 0.1081], ["Si", 0.6667, 1.0, 0.1081], ["Si", 0.8333, 0.3333, 0.1081], ["Si", 0.0, 0.6667, 0.1081], ["Si", 0.0, 0.1667, 0.1081], ["C", 0.1667, 0.6667, 0.1216], ["C", 0.3333, 0.0, 0.1216], ["C", 0.1667, 0.1667, 0.1216], ["C", 0.3333, 0.5, 0.1216], ["C", 0.5, 0.8333, 0.1216], ["C", 0.5, 0.3333, 0.1216], ["C", 0.6667, 0.6667, 0.1216], ["C", 0.8333, 0.0, 0.1216], ["C", 0.6667, 0.1667, 0.1216], ["C", 0.8333, 0.5, 0.1216], ["C", 0.0, 0.8333, 0.1216], ["C", 0.0, 0.3333, 0.1216], ["Si", 0.1667, 0.6667, 0.1621], ["Si", 0.3333, 0.0, 0.1621], ["Si", 0.1667, 0.1667, 0.1621], ["Si", 0.3333, 0.5, 0.1621], ["Si", 0.5, 0.8333, 0.1621], ["Si", 0.5, 0.3333, 0.1621], ["Si", 0.6667, 0.6667, 0.1621], ["Si", 0.8333, 0.0, 0.1621], ["Si", 0.6667, 0.1667, 0.1621], ["Si", 0.8333, 0.5, 0.1621], ["Si", 0.0, 0.8333, 0.1621], ["Si", 0.0, 0.3333, 0.1621], ["C", 1.0, 0.5, 0.1755], ["C", 0.1667, 0.8333, 0.1755], ["C", 0.0, 0.0, 0.1755], ["C", 0.1667, 0.3333, 0.1755], ["C", 0.3333, 0.6667, 0.1755], ["C", 0.3333, 0.1667, 0.1755], ["C", 0.5, 0.5, 0.1755], ["C", 0.6667, 0.8333, 0.1755], ["C", 0.5, 1.0, 0.1755], ["C", 0.6667, 0.3333, 0.1755], ["C", 0.8333, 0.6667, 0.1755], ["C", 0.8333, 0.1667, 0.1755], ["Si", 1.0, 0.5, 0.2161], ["Si", 0.1667, 0.8333, 0.2161], ["Si", 0.0, 0.0, 0.2161], ["Si", 0.1667, 0.3333, 0.2161], ["Si", 0.3333, 0.6667, 0.2161], ["Si", 0.3333, 0.1667, 0.2161], ["Si", 0.5, 0.5, 0.2161], ["Si", 0.6667, 0.8333, 0.2161], ["Si", 0.5, 1.0, 0.2161], ["Si", 0.6667, 0.3333, 0.2161], ["Si", 0.8333, 0.6667, 0.2161], ["Si", 0.8333, 0.1667, 0.2161], ["C", 0.1667, 0.6667, 0.2297], ["C", 0.3333, 0.0, 0.2297], ["C", 0.1667, 0.1667, 0.2297], ["C", 0.3333, 0.5, 0.2297], ["C", 0.5, 0.8333, 0.2297], ["C", 0.5, 0.3333, 0.2297], ["C", 0.6667, 0.6667, 0.2297], ["C", 0.8333, 0.0, 0.2297], ["C", 0.6667, 0.1667, 0.2297], ["C", 0.8333, 0.5, 0.2297], ["C", 0.0, 0.8333, 0.2297], ["C", 0.0, 0.3333, 0.2297], ["H", 0.1667, 0.6667, 0.2526], ["H", 0.3333, 0.0, 0.2526], ["H", 0.1667, 0.1667, 0.2526], ["H", 0.3333, 0.5, 0.2526], ["H", 0.5, 0.8333, 0.2526], ["H", 0.5, 0.3333, 0.2526], ["H", 0.6667, 0.6667, 0.2526], ["H", 0.8333, 0.0, 0.2526], ["H", 0.6667, 0.1667, 0.2526], ["H", 0.8333, 0.5, 0.2526], ["H", 0.0, 0.8333, 0.2526], ["H", 0.0, 0.3333, 0.2526], ["O", 0.2728, 0.165, 0.7997], ["O", 0.3131, 0.852, 0.6682], ["O", 0.5495, 0.6263, 0.8057], ["Si", 0.6697, 0.2297, 0.7636], ["Ge", 0.1403, 0.9745, 0.8821], ["Si", 0.4626, 0.7505, 0.8865], ["O", 0.7, 0.8252, 0.757], ["O", 0.4787, 0.4863, 0.7048], ["Ge", 0.5421, 0.8202, 0.7446], ["O", 0.007, 0.4717, 0.6242], ["O", 0.0301, 0.2878, 0.7688], ["O", 0.1382, 0.9089, 0.9213], ["Ge", 0.1392, 0.128, 0.6475], ["Ge", 0.2695, 0.8147, 0.7623], ["N", 0.7821, 0.3029, 0.794], ["O", 0.3583, 0.6828, 0.9665], ["O", 0.447, 0.4297, 0.7613], ["Si", 0.9726, 0.6494, 0.8537], ["O", 0.6433, 0.9181, 0.8205], ["N", 0.3382, 0.188, 0.9582], ["O", 0.9277, 0.637, 0.9249], ["O", 0.7488, 0.576, 0.781], ["O", 0.5218, 0.4989, 0.6234], ["N", 0.3293, 0.0694, 0.878], ["Ge", 0.0873, 0.3871, 0.6452], ["O", 0.6626, 0.4536, 0.6732], ["O", 0.0436, 0.3843, 0.9176], ["Ge", 0.3084, 0.6944, 0.6581], ["Ge", 0.7089, 0.3373, 0.8283], ["Ge", 0.7923, 0.5349, 0.7478], ["O", 0.667, 0.3309, 0.6224], ["O", 0.9995, 0.0198, 0.6223], ["O", 0.0793, 0.4529, 0.8194], ["Si", 0.5014, 0.822, 0.9525], ["O", 0.1491, 0.3383, 0.9654], ["O", 0.8671, 0.2041, 0.9634], ["Ge", 0.7382, 0.0855, 0.7086], ["Ge", 0.6372, 0.8007, 0.658], ["Ge", 0.1662, 0.0798, 0.9381], ["N", 0.9602, 0.8053, 0.8666], ["O", 0.6444, 0.3237, 0.9656], ["O", 0.821, 0.6427, 0.6232], ["Ge", 0.0486, 0.7505, 0.7168], ["O", 0.3439, 0.6818, 0.8273], ["Ge", 0.7511, 0.0624, 0.8444], ["O", 0.5118, 0.8074, 0.9188], ["O", 0.7296, 0.2007, 0.6816], ["O", 0.7143, 0.7146, 0.6755], ["O", 0.796, 0.6646, 0.9656], ["O", 0.9864, 0.8623, 0.7319], ["N", 0.5431, 0.3364, 0.8159], ["O", 0.0616, 0.2323, 0.6648], ["O", 0.8177, 0.9941, 0.8724], ["Si", 0.4244, 0.1641, 0.8028], ["O", 0.8422, 0.1852, 0.6226], ["O", 0.1716, 0.5264, 0.6705], ["O", 0.4589, 0.8827, 0.8697], ["Ge", 0.1393, 0.5511, 0.8993], ["O", 0.4652, 0.7055, 0.6717], ["O", 0.3019, 0.1746, 0.6243], ["O", 0.4995, 0.154, 0.7727], ["O", 0.6655, 0.8214, 0.6218], ["O", 0.7194, 0.1346, 0.7446], ["Si", 0.0134, 0.3501, 0.9515], ["O", 0.646, 0.8304, 0.9663], ["Ge", 0.1616, 0.8757, 0.6604], ["Si", 0.6439, 0.5652, 0.6939], ["Si", 0.3925, 0.4842, 0.7334], ["Ge", 0.6706, 0.4856, 0.6369], ["O", 0.4083, 0.0299, 0.8216], ["O", 0.1327, 0.7991, 0.9674], ["O", 0.7432, 0.619, 0.722], ["O", 0.4124, 0.642, 0.7396], ["O", 0.2211, 0.3918, 0.7243], ["Si", 0.0909, 0.7496, 0.935], ["Si", 0.7749, 0.6326, 0.9313], ["O", 0.457, 0.8852, 0.7668], ["O", 0.9719, 0.5973, 0.7396], ["O", 0.967, 0.987, 0.7801], ["O", 0.309, 0.5943, 0.8861], ["Ge", 0.9509, 0.3013, 0.8003], ["O", 0.6891, 0.353, 0.7409], ["O", 0.8162, 0.5189, 0.8418], ["O", 0.0243, 0.7198, 0.6805], ["O", 0.1875, 0.3509, 0.62], ["O", 0.1914, 0.9047, 0.7792], ["O", 0.4982, 0.9669, 0.9641], ["O", 0.7701, 0.7609, 0.9136], ["O", 0.0252, 0.0095, 0.9637], ["Ge", 0.8784, 0.9216, 0.7468], ["O", 0.197, 0.6986, 0.9224], ["O", 0.4899, 0.4893, 0.9667], ["O", 0.1419, 0.8163, 0.6241], ["O", 0.9135, 0.1674, 0.8258], ["O", 0.1851, 0.1432, 0.7435], ["Ge", 0.0891, 0.2342, 0.7392], ["O", 0.1163, 0.1091, 0.9038], ["Si", 0.1834, 0.6259, 0.8147], ["Ge", 0.1512, 0.0412, 0.775], ["Ge", 0.5287, 0.7359, 0.83], ["O", 0.0173, 0.5617, 0.8767], ["O", 0.5415, 0.018, 0.626], ["Ge", 0.7826, 0.8134, 0.8771], ["O", 0.1894, 0.6509, 0.7805], ["O", 0.5951, 0.9082, 0.7117], ["O", 0.7379, 0.9866, 0.6672], ["O", 0.0088, 0.4876, 0.9663], ["O", 0.9133, 0.0848, 0.7232], ["O", 0.2318, 0.8179, 0.7261], ["O", 0.6325, 0.4756, 0.9221], ["Ge", 0.4554, 0.041, 0.8582], ["Ge", 0.7001, 0.1088, 0.6472], ["N", 0.6605, 0.1736, 0.853], ["Ge", 0.5156, 0.3577, 0.949], ["Ge", 0.5642, 0.4852, 0.7918], ["O", 0.1048, 0.7074, 0.8305], ["N", 0.1572, 0.0251, 0.6749], ["O", 0.3317, 0.6716, 0.6219], ["N", 0.5823, 0.7152, 0.8669]]}, "definitions": "The barrier for holes is the channel's valence edge less the insulator's, and that for electrons is the insulator's conduction edge less the channel's. By our own rule, the glass's valence edge passes over one filled level for every 20 anions, which in oxides usually puts it 0.2 to 0.7 eV under the highest, and with nitrogen can put it further. Its conduction edge passes over up to as many empty levels that are spread over fewer than ten atoms.", "run_times": ["r²SCAN and HSE06 on the channel's crystal (8 atoms): 8 s on 16 vCPUs (Intel Xeon).", "melt, quench and vibrations of the glass with PET-MAD, 6 runs (116 atoms): 2,168 to 2,558 s each on 4 vCPUs (AMD EPYC).", "r²SCAN relaxation of the glass in the DFT code, 5 runs (116 atoms): 265 to 1,025 s each on 16 vCPUs (Intel Xeon).", "levels of the glass in the DFT code, once with HSE06 and twice with dielectric-dependent PBE0, 5 runs (116 atoms): 585 to 1,162 s each on 16 vCPUs (Intel Xeon).", "r²SCAN relaxation of the glass in the DFT code, with no result: 344 s on 16 vCPUs (Intel Xeon).", "melt and quench of the insulator on the channel with PET-MAD, 10 runs (287 atoms): 1,074 to 1,807 s each on 16 vCPUs (AMD EPYC, Intel Xeon).", "r²SCAN relaxation of the stack in the DFT code, 10 runs (383 atoms): 237 to 685 s each on 16 vCPUs (Intel Xeon)."]}